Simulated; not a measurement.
{"material": "amorphous Ca₀.₉Al₀.₁O₁.₀₅ on GaAs", "family": "amorphous insulators on silicon, germanium and other cubic channels", "design": {"channel": "GaAs", "host": "Ca", "guest": "Al", "share": 0.1, "nitrogen": 0}, "what": "one cell of amorphous Ca₀.₉Al₀.₁O₁.₀₅", "formula": "Al6Ca49O58", "method": "Quenched from the melt with the learned potential PET-MAD, which also gave the vibrations, and relaxed with its cell in r²SCAN (our DFT code). The gap with vibrations is from one snapshot, so its difference from the gap at rest is noisy. A gap is at Γ. It passes over one filled level for every 20 anions, and up to as many empty ones that are spread over fewer than ten atoms. Our DFT code is version 0.2.0, and VASP is version 6.6.1, in our patched build r10. PET-MAD gives forces in two ways, as the gradient of its energy and by a quicker direct prediction, which needn't agree with it. This cell was quenched with the gradient, and the glasses in the method's own check against measurements with the direct forces. The optical permittivity is from r²SCAN in VASP.", "check_against_measurements": {"summary": "This method failed its check, against internal photoemission from one group on 12 channels and photoemission from seven groups on silicon. Between channels, a change in the insulator's conduction edge over the channel's valence edge was 0.68 eV off (root mean square), where 0.5 was allowed and predicting no change gives 0.70. A change of insulator was 0.69 eV off for electrons, against 0.64, and 0.87 for holes, against 0.92. Without silica, both were about twice as far off as predicting no change. Against internal photoemission, the conduction edges of insulators other than silica lay 0.5 eV too low on silicon, on average, and 0.5 eV too high on germanium. Barriers for holes were 0.7 eV too high on average, and Al₂O₃'s and HfO₂'s on silicon 0.9 to 2.3 eV too high. Nine of the alloy channels weren't compared, SiGe among them. The channel's gap, which the barrier for electrons subtracts, is unchecked, as are the density, the permittivity and the bonds.", "properties": {}}, "caveats": ["By our own rule, a cell is partly crystallised if its cations' strongest Bragg peak is over half a perfect crystal's. Glassy ones have 0.15 to 0.4 of it, and some lie between.", "The hybrid's gaps of these glasses can miss those of real films by about 2 eV either way. Silica's is 9.9 eV against a measured 8.9 (Afanas'ev and Stesmans, 2000)."], "quench_ps": 13.8, "partly_crystallised": false, "density_g_cm3": 2.939, "optical_permittivity_zz": 3.234, "gap_ev": {"r2scan": 3.321, "hse06": 4.259, "dielectric_dependent_pbe0": 5.5, "dielectric_dependent_pbe0_with_vibrations": 5.353}, "cations": {"Al": {"anions_around": 4.0, "median_bond_angstrom": 1.77}, "Ca": {"anions_around": 5.184, "median_bond_angstrom": 2.329}}, "largest_force_left_ev_angstrom": 0.066, "structure_from_learned_potential": {"lattice_angstrom": [[12.007, 0.0, 0.0], [0.0, 12.007, 0.0], [0.0, 0.0, 12.007]], "sites_fractional": [["Ca", 0.3688, 0.4998, 0.3496], ["Al", 0.937, 0.2614, 0.4368], ["Ca", 0.4339, 0.4405, 0.9559], ["O", 0.7902, 0.7485, 0.9947], ["O", 0.1108, 0.9943, 0.3337], ["O", 0.2645, 0.3193, 0.3254], ["Ca", 0.5277, 0.1735, 0.9683], ["Ca", 0.4305, 0.2405, 0.2559], ["O", 0.4148, 0.6273, 0.9845], ["Ca", 0.2824, 0.4017, 0.7613], ["O", 0.8092, 0.1913, 0.4558], ["Ca", 0.1342, 0.1724, 0.2677], ["Ca", 0.8353, 0.2157, 0.8988], ["Ca", 0.2157, 0.4196, 0.1245], ["Ca", 0.979, 0.7838, 0.9951], ["O", 0.3834, 0.2374, 0.8456], ["O", 0.4801, 0.6045, 0.4611], ["O", 0.2331, 0.4455, 0.9392], ["O", 0.7015, 0.5839, 0.7418], ["Ca", 0.7965, 0.5698, 0.0555], ["O", 0.054, 0.1947, 0.4933], ["O", 0.0262, 0.1869, 0.8814], ["Ca", 0.2382, 0.2163, 0.5285], ["O", 0.2017, 0.5864, 0.7286], ["Ca", 0.8846, 0.7521, 0.5235], ["O", 0.2882, 0.0314, 0.4938], ["O", 0.3567, 0.8144, 0.0877], ["O", 0.9443, 0.4077, 0.4732], ["Ca", 0.6094, 0.9621, 0.7651], ["Ca", 0.0391, 0.2253, 0.6972], ["O", 0.4562, 0.4886, 0.7323], ["O", 0.3017, 0.5811, 0.1884], ["Ca", 0.8938, 0.5469, 0.346], ["Ca", 0.2594, 0.9184, 0.6558], ["Ca", 0.8177, 0.1339, 0.2389], ["O", 0.5745, 0.9337, 0.4198], ["O", 0.4017, 0.0451, 0.0131], ["Ca", 0.7299, 0.4327, 0.8502], ["Ca", 0.2787, 0.1827, 0.0024], ["Ca", 0.2067, 0.9143, 0.1374], ["Al", 0.3943, 0.6764, 0.125], ["Al", 0.8543, 0.9714, 0.7582], ["Ca", 0.0737, 0.7423, 0.7449], ["O", 0.9479, 0.8849, 0.8337], ["O", 0.4298, 0.3025, 0.0808], ["Ca", 0.5421, 0.6284, 0.8365], ["Ca", 0.1741, 0.7585, 0.4627], ["Al", 0.2566, 0.9851, 0.3612], ["O", 0.0835, 0.8556, 0.591], ["Ca", 0.0208, 0.4556, 0.8734], ["Ca", 0.2279, 0.6396, 0.9115], ["Ca", 0.447, 0.787, 0.4161], ["O", 0.7534, 0.6027, 0.463], ["O", 0.2113, 0.5618, 0.4559], ["O", 0.7635, 0.0366, 0.8569], ["Ca", 0.8314, 0.485, 0.6131], ["Ca", 0.9395, 0.3587, 0.1438], ["O", 0.1227, 0.0447, 0.0323], ["Ca", 0.6026, 0.5453, 0.5864], ["Ca", 0.0867, 0.5196, 0.6002], ["O", 0.4183, 0.0077, 0.7403], ["Ca", 0.7748, 0.9462, 0.0239], ["O", 0.6674, 0.3699, 0.5831], ["O", 0.6253, 0.1052, 0.6314], ["O", 0.8858, 0.3481, 0.7409], ["O", 0.8429, 0.9569, 0.1908], ["O", 0.1604, 0.356, 0.6369], ["Ca", 0.6009, 0.7526, 0.0387], ["O", 0.7692, 0.8782, 0.6784], ["Ca", 0.3852, 0.8884, 0.9073], ["O", 0.5298, 0.4091, 0.3089], ["Ca", 0.5367, 0.2956, 0.7032], ["Ca", 0.1019, 0.0023, 0.8474], ["O", 0.0337, 0.6354, 0.9116], ["Ca", 0.6693, 0.3127, 0.3984], ["Ca", 0.1171, 0.4122, 0.3827], ["O", 0.6469, 0.2698, 0.8605], ["O", 0.5572, 0.8115, 0.8653], ["Ca", 0.3431, 0.6058, 0.6033], ["O", 0.7658, 0.4854, 0.2213], ["Ca", 0.7715, 0.2176, 0.6452], ["Al", 0.0347, 0.1617, 0.0245], ["O", 0.6206, 0.9157, 0.1204], ["Ca", 0.6209, 0.3813, 0.143], ["O", 0.9413, 0.6318, 0.6621], ["Ca", 0.4509, 0.9567, 0.1712], ["O", 0.2119, 0.8427, 0.8398], ["O", 0.337, 0.7809, 0.5644], ["O", 0.1171, 0.2616, 0.0966], ["O", 0.8569, 0.9101, 0.4253], ["Ca", 0.6187, 0.5786, 0.3246], ["O", 0.056, 0.4856, 0.2227], ["O", 0.8715, 0.4196, 0.9775], ["Ca", 0.9753, 0.8717, 0.2818], ["O", 0.2055, 0.1071, 0.7237], ["O", 0.9633, 0.2545, 0.2943], ["O", 0.8963, 0.1742, 0.0714], ["O", 0.3958, 0.2113, 0.6201], ["Ca", 0.471, 0.0478, 0.5452], ["O", 0.6426, 0.2149, 0.2311], ["O", 0.9104, 0.0745, 0.6703], ["Al", 0.3481, 0.1381, 0.7409], ["O", 0.0034, 0.7003, 0.3785], ["O", 0.3152, 0.0742, 0.2562], ["Ca", 0.7316, 0.9975, 0.5217], ["O", 0.5188, 0.6918, 0.2088], ["Ca", 0.8086, 0.7247, 0.7917], ["O", 0.0766, 0.7903, 0.1446], ["Ca", 0.7016, 0.8847, 0.2856], ["O", 0.2885, 0.8465, 0.3254], ["Ca", 0.0105, 0.0083, 0.5112], ["Ca", 0.1342, 0.6516, 0.2436], ["O", 0.6253, 0.5151, 0.9876]]}, "structure_after_r2scan": {"lattice_angstrom": [[12.007, -0.198, -0.006], [-0.198, 11.803, 0.135], [-0.006, 0.135, 12.178]], "sites_fractional": [["Ca", 0.3703, 0.4956, 0.3571], ["Al", 0.9305, 0.2599, 0.4358], ["Ca", 0.433, 0.4438, 0.9741], ["O", 0.7869, 0.7458, 0.9897], ["O", 0.1068, 0.9954, 0.3328], ["O", 0.2625, 0.3235, 0.3258], ["Ca", 0.5229, 0.1721, 0.9542], ["Ca", 0.4229, 0.238, 0.2597], ["O", 0.4229, 0.6343, 0.9916], ["Ca", 0.2815, 0.408, 0.7675], ["O", 0.8057, 0.187, 0.469], ["Ca", 0.1231, 0.1776, 0.2792], ["Ca", 0.839, 0.2158, 0.8957], ["Ca", 0.2102, 0.4246, 0.1383], ["Ca", 0.9795, 0.7743, 0.9974], ["O", 0.3834, 0.2456, 0.8391], ["O", 0.4835, 0.607, 0.4582], ["O", 0.2392, 0.4412, 0.9501], ["O", 0.7003, 0.5804, 0.742], ["Ca", 0.7854, 0.5636, 0.0513], ["O", 0.0591, 0.2049, 0.4791], ["O", 0.036, 0.2167, 0.8877], ["Ca", 0.2422, 0.2167, 0.53], ["O", 0.206, 0.5907, 0.7336], ["Ca", 0.8881, 0.7525, 0.527], ["O", 0.2834, 0.0318, 0.4867], ["O", 0.3585, 0.8206, 0.0917], ["O", 0.9416, 0.4072, 0.4733], ["Ca", 0.6149, 0.9609, 0.7585], ["Ca", 0.0419, 0.2323, 0.6972], ["O", 0.4537, 0.4949, 0.7243], ["O", 0.3123, 0.5845, 0.1967], ["Ca", 0.8966, 0.5484, 0.3464], ["Ca", 0.2609, 0.918, 0.659], ["Ca", 0.8075, 0.1212, 0.2399], ["O", 0.571, 0.9314, 0.4026], ["O", 0.3862, 0.051, 0.003], ["Ca", 0.7301, 0.427, 0.8483], ["Ca", 0.2734, 0.1955, 0.9988], ["Ca", 0.2049, 0.9216, 0.131], ["Al", 0.403, 0.6841, 0.1287], ["Al", 0.8617, 0.9675, 0.7545], ["Ca", 0.0731, 0.7398, 0.7526], ["O", 0.9497, 0.8792, 0.8354], ["O", 0.4377, 0.2929, 0.0833], ["Ca", 0.543, 0.6225, 0.8346], ["Ca", 0.1729, 0.7613, 0.4718], ["Al", 0.2514, 0.9829, 0.356], ["O", 0.0888, 0.8543, 0.6009], ["Ca", 0.0187, 0.4393, 0.8832], ["Ca", 0.2296, 0.6386, 0.9156], ["Ca", 0.4406, 0.7862, 0.4064], ["O", 0.7563, 0.6045, 0.4619], ["O", 0.2165, 0.5679, 0.4621], ["O", 0.7718, 0.0354, 0.8465], ["Ca", 0.8321, 0.4801, 0.6114], ["Ca", 0.9376, 0.3628, 0.1516], ["O", 0.1189, 0.048, 0.0222], ["Ca", 0.6082, 0.5538, 0.582], ["Ca", 0.0891, 0.5244, 0.6068], ["O", 0.4195, 0.011, 0.7449], ["Ca", 0.7913, 0.9592, 0.0223], ["O", 0.6667, 0.3711, 0.5851], ["O", 0.6269, 0.088, 0.6156], ["O", 0.8886, 0.3485, 0.7429], ["O", 0.8264, 0.9381, 0.1988], ["O", 0.1688, 0.3613, 0.6317], ["Ca", 0.6004, 0.7676, 0.0221], ["O", 0.7759, 0.8747, 0.6746], ["Ca", 0.3845, 0.8904, 0.9049], ["O", 0.5295, 0.4044, 0.3139], ["Ca", 0.5299, 0.3124, 0.7017], ["Ca", 0.1026, 0.0044, 0.8433], ["O", 0.0378, 0.6259, 0.9177], ["Ca", 0.6566, 0.2924, 0.4143], ["Ca", 0.1195, 0.4134, 0.3989], ["O", 0.6519, 0.2564, 0.8382], ["O", 0.551, 0.8083, 0.8518], ["Ca", 0.3473, 0.6121, 0.6037], ["O", 0.7668, 0.4884, 0.2195], ["Ca", 0.7635, 0.2085, 0.6556], ["Al", 0.0328, 0.1648, 0.0252], ["O", 0.6168, 0.9403, 0.0894], ["Ca", 0.6217, 0.3682, 0.1543], ["O", 0.9419, 0.63, 0.666], ["Ca", 0.4508, 0.9757, 0.1567], ["O", 0.2112, 0.8445, 0.8428], ["O", 0.3479, 0.7925, 0.5637], ["O", 0.1079, 0.2637, 0.107], ["O", 0.8779, 0.917, 0.4378], ["Ca", 0.6228, 0.5758, 0.3241], ["O", 0.0596, 0.4876, 0.2345], ["O", 0.8644, 0.4087, 0.9828], ["Ca", 0.9698, 0.8693, 0.286], ["O", 0.2074, 0.111, 0.7178], ["O", 0.9438, 0.2475, 0.2935], ["O", 0.8908, 0.1505, 0.0648], ["O", 0.4033, 0.2086, 0.6147], ["Ca", 0.4673, 0.0364, 0.5428], ["O", 0.637, 0.2032, 0.2469], ["O", 0.9299, 0.0758, 0.6781], ["Al", 0.3512, 0.1414, 0.7383], ["O", 0.0084, 0.7007, 0.3857], ["O", 0.312, 0.0716, 0.2496], ["Ca", 0.7311, 0.9894, 0.5048], ["O", 0.5339, 0.7091, 0.2055], ["Ca", 0.8109, 0.7225, 0.7902], ["O", 0.0726, 0.7915, 0.1472], ["Ca", 0.6682, 0.8685, 0.2576], ["O", 0.2747, 0.8397, 0.3264], ["Ca", 0.0204, 0.0104, 0.516], ["Ca", 0.1453, 0.6631, 0.2539], ["O", 0.6206, 0.4968, 0.9837]]}, "run_times": ["r²SCAN and HSE06 on the channel's crystal in our DFT code (8 atoms): 46 s on 16 vCPUs (Intel Xeon).", "melt and quench of the insulator on the channel with PET-MAD, 10 runs (254 atoms): 912 to 3,707 s each on 16 vCPUs (AMD EPYC).", "r²SCAN relaxation of the stack in our DFT code, 10 runs (254 atoms): 466 to 1,104 s each on 16 vCPUs (AMD EPYC, Intel Xeon).", "melt, quench and vibrations of the glass with PET-MAD, on its energy's gradient, 6 runs (113 atoms): 3,764 to 3,976 s each on 4 vCPUs (AMD EPYC).", "r²SCAN relaxation of the glass in our DFT code, 6 runs (113 atoms): 104 to 402 s each on 16 vCPUs (AMD EPYC).", "levels of the glass in our DFT code, once with HSE06 and twice with dielectric-dependent PBE0, 6 runs (113 atoms): 264 to 480 s each on 16 vCPUs (AMD EPYC, Intel Xeon)."]}